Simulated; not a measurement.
{"formula": "InTa7O19", "space_group": "P-6c2", "property": "phonon spectrum", "method": {"name": "harmonic phonons by finite displacements in r²SCAN", "program": "The DFT code for the forces and phonopy 4.13 for the dynamical matrices, with our own scripts for the force constants, their interpolation and the sums", "known_error": "In our tests of r²SCAN on insulators without moments, the highest optical frequency at Γ, without any longitudinal shift, was typically 1.3% from the measured one (91 crystals) and the entropy at 298 K 1.2% (62), with nine in ten within about 6 and 4%, but one soft polar mode was 30% too low. Those tests had phonopy's usual interpolation, and not this one, which hasn't been tested against measurement. It's least sure for the softest sound waves, which it can make too stiff or too soft, and so for the displacements, above all in layers, chains or molecules."}, "notes": ["The force constants are from frozen waves at 4 distinct wavevectors, on a superlattice that is at least 12 Å across.", "The LO–TO splitting is from Born charges and ε∞ found by perturbation theory with r²SCAN.", "The sums over the modes are given whether or not the crystal survives to each temperature, and leave out anharmonicity and thermal expansion.", "An instability between the calculated wavevectors could be missed, as could a weak one to a uniform strain.", "The Debye temperature is that of a Debye spectrum with the same mean frequency, and can lie far from the usual one, which rests on the sound waves.", "The values leave out spin–orbit coupling.", "The remaining notes are on the crystal's structure and ground state.", "The gap in r²SCAN is typically 20 to 30% too narrow, by our tests."], "structure": {"cell": {"a": 6.19, "c": 20.011}, "sites": [["In", "2a", 0, 0, 0], ["Ta", "2c", "1/3", "2/3", 0], ["Ta", "12l", 0.0268, 0.3324, 0.1558], ["O", "4g", 0, 0, 0.1369], ["O", "4h", "1/3", "2/3", 0.1622], ["O", "6k", 0.0493, 0.301, 0.25], ["O", "12l", 0.0987, 0.3678, 0.0553], ["O", "12l", 0.4213, 0.0876, 0.6529]], "relaxed_in": "r²SCAN", "starting_structure": "a calculated one from the Materials Project"}, "values": {"has_imaginary_modes": false, "highest_frequency_cm-1": 996, "optical_frequencies_at_gamma_cm-1": [38, 38, 43, 43, 56, 56, 65, 73, 75, 75, 86, 86, 89, 89, 89, 113, 118, 124, 125, 125, 143, 143, 151, 154, 154, 158, 158, 160, 161, 161, 166, 167, 169, 169, 173, 174, 174, 178, 178, 179, 180, 180, 194, 200, 200, 208, 210, 211, 211, 214, 219, 219, 219, 223, 233, 233, 237, 250, 250, 252, 253, 253, 254, 254, 264, 270, 270, 284, 286, 286, 293, 296, 296, 298, 298, 302, 303, 303, 305, 310, 310, 313, 323, 323, 336, 336, 338, 340, 340, 340, 340, 341, 353, 353, 355, 363, 363, 395, 396, 396, 400, 408, 408, 410, 415, 422, 460, 468, 468, 482, 482, 487, 489, 501, 501, 505, 505, 513, 513, 513, 518, 518, 531, 531, 544, 546, 595, 595, 629, 629, 644, 644, 650, 650, 675, 675, 678, 678, 708, 708, 710, 710, 721, 721, 721, 725, 725, 816, 816, 905, 905, 907, 907, 933, 937, 937, 939, 939, 996], "frequencies_at_zone_boundary_cm-1": {"A": [21, 21, 21, 21, 53, 53, 53, 53, 53, 53, 71, 71, 77, 77, 77, 77, 107, 107, 107, 107, 127, 127, 145, 145, 153, 153, 153, 153, 157, 157, 157, 157, 166, 166, 173, 173, 173, 173, 174, 174, 178, 178, 178, 178, 203, 203, 203, 203, 203, 203, 206, 206, 219, 219, 228, 228, 228, 228, 230, 230, 251, 251, 251, 251, 253, 253, 269, 269, 281, 281, 281, 281, 292, 292, 292, 292, 299, 299, 308, 308, 308, 308, 309, 309, 330, 330, 330, 330, 340, 340, 342, 342, 342, 342, 356, 356, 356, 356, 371, 371, 399, 399, 403, 403, 403, 403, 417, 417, 453, 453, 482, 482, 483, 483, 483, 483, 488, 488, 510, 510, 510, 510, 523, 523, 523, 523, 545, 545, 614, 614, 614, 614, 644, 644, 650, 650, 677, 677, 677, 677, 709, 709, 709, 709, 720, 720, 723, 723, 723, 723, 816, 816, 906, 906, 906, 906, 938, 938, 938, 938, 996, 996], "M": [38, 54, 58, 59, 63, 66, 66, 76, 77, 82, 82, 83, 90, 92, 94, 94, 107, 112, 114, 114, 117, 123, 125, 126, 128, 130, 138, 138, 141, 143, 150, 151, 157, 159, 161, 162, 171, 177, 178, 180, 192, 193, 196, 196, 197, 198, 200, 208, 212, 213, 216, 219, 223, 226, 228, 232, 233, 234, 237, 237, 242, 243, 245, 246, 249, 252, 256, 265, 265, 266, 269, 276, 278, 279, 282, 286, 288, 291, 298, 305, 305, 308, 309, 309, 310, 316, 318, 319, 321, 322, 328, 332, 343, 347, 347, 358, 360, 365, 380, 383, 383, 392, 393, 396, 402, 410, 411, 431, 432, 457, 463, 467, 471, 474, 486, 491, 494, 526, 532, 534, 538, 539, 540, 546, 551, 560, 592, 597, 619, 622, 625, 630, 633, 633, 668, 671, 672, 672, 691, 695, 695, 700, 724, 729, 746, 746, 752, 752, 784, 794, 796, 807, 870, 871, 884, 885, 902, 909, 920, 921, 945, 953], "L": [49, 49, 61, 61, 63, 63, 71, 71, 78, 78, 89, 89, 90, 90, 94, 94, 102, 102, 109, 109, 119, 119, 127, 127, 129, 129, 141, 141, 149, 149, 152, 152, 157, 157, 162, 162, 168, 168, 182, 182, 192, 192, 194, 194, 198, 198, 205, 205, 214, 214, 218, 218, 224, 224, 229, 229, 233, 233, 237, 237, 243, 243, 246, 246, 253, 253, 261, 261, 265, 265, 269, 269, 279, 279, 283, 283, 288, 288, 303, 303, 308, 308, 308, 308, 314, 314, 317, 317, 324, 324, 327, 327, 346, 346, 355, 355, 367, 367, 375, 375, 389, 389, 396, 396, 402, 402, 423, 423, 446, 446, 465, 465, 477, 477, 489, 489, 503, 503, 534, 534, 541, 541, 545, 545, 546, 546, 607, 607, 614, 614, 627, 627, 633, 633, 668, 668, 673, 673, 693, 693, 698, 698, 726, 726, 746, 746, 752, 752, 787, 787, 804, 804, 870, 870, 885, 885, 905, 905, 920, 920, 949, 949]}, "dispersion_cm-1": {"(ζ, 0, 0)": {"ζ = 0": [0, 0, 0, 38, 38, 43, 43, 56, 56, 65, 73, 75, 75, 86, 86, 89, 89, 89, 113, 118, 124, 125, 125, "…", 927, 933, 937, 937, 939, 939, 996], "ζ = 1/4*": [34, 47, 57, 57, 61, 65, 66, 67, 73, 75, 79, 82, 86, 87, 90, "…", 917, 931, 933, 947, 964], "ζ = 1/2": [38, 54, 58, 59, 63, 66, 66, 76, 77, 82, 82, 83, 90, 92, 94, "…", 909, 920, 921, 945, 953]}, "(ζ, ζ, 0)": {"ζ = 0": [0, 0, 0, 38, 38, 43, 43, 56, 56, 65, 73, 75, 75, 86, 86, 89, 89, 89, 113, 118, 124, 125, 125, "…", 927, 933, 937, 937, 939, 939, 996], "ζ = 1/3*": [37, 45, 47, 50, 54, 61, 65, 67, 69, 70, 70, 78, 83, 83, 90, "…", 890, 926, 928, 935, 942], "ζ = 1/2": [38, 54, 58, 59, 63, 66, 66, 76, 77, 82, 82, 83, 90, 92, 94, "…", 909, 920, 921, 945, 953]}, "(0, 0, ζ)": {"ζ = 0": [0, 0, 0, 38, 38, 43, 43, 56, 56, 65, 73, 75, 75, 86, 86, 89, 89, 89, 113, 124, 125, 125, 143, 143, 151, "…", 905, 905, 907, 907, 937, 937, 939, 939, 996, 996], "ζ = 1/4*": [10, 10, 28, 31, 31, 49, 49, 56, 56, 66, 72, 75, 75, 79, 81, 81, 96, 96, 116, 118, 118, 132, 142, "…", 906, 906, 907, 907, 937, 937, 939, 939, 996, 996], "ζ = 1/2": [21, 21, 21, 21, 53, 53, 53, 53, 53, 53, 71, 71, 77, 77, 77, 77, 107, 107, 107, 107, 127, 127, 145, 145, 153, 153, 153, 153, 157, 157, 157, 157, 166, 166, 173, 173, 173, 173, 174, 174, 178, 178, 178, 178, 203, 203, "…", 723, 723, 723, 723, 816, 816, 906, 906, 906, 906, 938, 938, 938, 938, 996, 996]}}, "density_of_states": {"bin_width_cm-1": 50, "percent_of_modes": [1, 9, 8, 9, 11, 10, 10, 5, 3, 5, 5, 1, 4, 5, 3, 2, 1, 2, 3, 1]}, "mean_frequency_cm-1": 372, "mean_frequency_by_element_cm-1": {"In": 113, "Ta": 181, "O": 456}, "debye_temperature_of_the_mean_frequency_K": 714, "widest_gap_cm-1": 54, "branch_groups": [{"branches": 152, "range_cm-1": [0, 816], "kinetic_energy_percent": {"O": 69, "Ta": 28}}, {"branches": 10, "range_cm-1": [870, 996], "kinetic_energy_percent": {"O": 98}}], "zero_point_energy_meV_per_atom": 69.2, "vibrational_free_energy_meV_per_atom": {"50 K": 69, "100 K": 67, "200 K": 57, "298 K": 40, "600 K": -48, "1000 K": -220}, "vibrational_entropy_J_per_K_mol_atoms": {"50 K": 1.6, "100 K": 5.5, "200 K": 13.5, "298 K": 20.2, "600 K": 35.0, "1000 K": 47.0}, "isochoric_heat_capacity_J_per_K_mol_atoms": {"50 K": 3.2, "100 K": 8.2, "200 K": 15.0, "298 K": 18.7, "600 K": 22.9, "1000 K": 24.1}, "isochoric_specific_heat_at_298_K_J_per_g_K": 0.3, "mean_on_site_force_constant_N_per_m": {"In": 116, "Ta": 496, "O": 247}, "rms_displacement_along_one_axis_at_298_K_Å": {"In": 0.092, "Ta": 0.063, "O": 0.087}, "rms_displacement_along_one_axis_at_0_K_Å": {"In": 0.04, "Ta": 0.027, "O": 0.057}, "rms_displacement_by_axis_at_298_K_Å": {"In": {"c": 0.106, "perpendicular to c": 0.084}, "Ta": {"c": 0.062, "perpendicular to c": 0.063}, "O": {"c": 0.092, "perpendicular to c": 0.085}}}, "ground_state": {"method": "r²SCAN", "program": "dft", "energy_above_hull_meV_per_atom": 32, "magnetic_order": "none"}, "notes_on_the_results": {"notes": ["For the interpolation, each force constant, apart from the dipoles' part, which is summed by Ewald's method, is shared among its pair's periodic images, with weights that fall as the seventh power of their distance, and the shares are then adjusted to meet Born and Huang's conditions of rotational invariance and zero stress. That leaves the modes at the superlattice's own wavevectors as they were calculated.", "The optical frequencies at Γ are without the shift of the longitudinal modes, which takes none above the highest.", "The zone's boundary is listed only where a wave doubles the cell. The softest mode there has 77% of its kinetic energy on Ta and 17% on O, and moves the atoms mostly perpendicular to c.", "The dispersion's lines are in the reciprocal axes of the conventional cell, and run from Γ up to the wave that doubles the primitive cell. A point with * is interpolated, which is least sure for the lowest branches, and can make a real mode imaginary, or an imaginary one real. At ζ = 0 the longitudinal modes have their shift for that direction. Only the lowest and the highest modes are listed, and … stands for the rest."]}, "run_times": {"this_property": ["r²SCAN single point, 129 runs: from 31 s (54 atoms, 72 k-points) to 6.0 min (108 atoms, 36 k-points) on 16 vCPUs, summing to 4.2 h.", "r²SCAN DFPT permittivity and Born charges with their ground state (54 atoms, 50 k-points, further k-points of its own for the field's response): 42 s on 16 vCPUs (AMD EPYC 9R45).", "phonopy, phonon spectrum and thermal properties from given force constants (54 atoms): 13 s on 4 vCPUs (AMD EPYC).", "phonopy, phonon spectrum and thermal properties from given force constants (54 atoms): 2.9 min on 1 vCPU (Intel Xeon).", "phonopy, phonon density of states from given force constants (54 atoms): 35 s on 1 vCPU (Intel Xeon).", "phonopy, phonon dispersion from given force constants (54 atoms): 6 s on 1 vCPU (Intel Xeon).", "Together these used 67 vCPU-hours."]}}